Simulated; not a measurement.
{"formula": "PbGeTe2", "space_group": "R-3m", "property": "refractive index and optical absorption", "method": {"name": "r²SCAN with spin–orbit coupling, by independent particles, with the shift that would give HSE06's gap without the coupling, and without excitons, local fields or phonons", "program": "dft", "known_error": "In our tests it missed 15 measured gaps of compounds of Tl, Pb or Bi by 0.4 eV on average, mostly too low, and eight refractive indices were 4% too high."}, "notes": ["Each transition is smeared by 0.1 eV, which limits how well an onset is placed.", "The remaining notes are on the crystal's structure and ground state.", "The ground state's two gaps alone don't show whether spin–orbit coupling has inverted the bands.", "Without spin–orbit coupling, the gap in r²SCAN+rVV10 of a compound of Pb, Bi or Po can be far wider than the real one, as it is in PbTe and Bi₂Te₃.", "With spin–orbit coupling a gap in r²SCAN+rVV10 is usually too narrow, unless the bands are inverted, so it needn't be nearer the real one than the gap without."], "caution": "Some of these results are doubtful; see the notes after them.", "values": {"refractive_index_at_long_wavelengths": 7.02, "electronic_permittivity": 49.3, "refractive_index_at_589_nm": 4.07, "refractive_index_at_589_nm_by_polarisation": {"across c": 4.07, "along c": 4.08}, "birefringence_at_long_wavelengths": 0.564, "birefringence_at_589_nm": 0.001, "abbe_number": null, "onset_of_direct_absorption_at_1_per_μm_eV": 0.33, "onset_above_band_gap_eV": 0.05, "onset_of_direct_absorption_at_10_per_μm_eV": 0.85, "direct_absorption_at_589_nm_per_μm": 130, "efficiency_of_an_ideal_solar_cell_0.5_μm_thick_by_direct_absorption_percent": 4.2}, "structure": {"cell": {"a": 4.377, "c": 21.758}, "sites": [["Pb", "3a", 0, 0, 0], ["Ge", "3b", 0, 0, 0.5], ["Te", "6c", 0, 0, 0.2415]], "relaxed_in": "r²SCAN+rVV10", "starting_structure": "a calculated one from the Alexandria database"}, "ground_state": {"method": "r²SCAN+rVV10", "program": "dft", "energy_above_hull_meV_per_atom": 50, "magnetic_order": "none"}, "notes_on_the_results": {"notes": ["Every transition is moved up by 0.18 eV, which without the coupling would make the least direct gap 0.95 eV, as in HSE06. The coupling narrows r²SCAN's least direct gap by 0.62 eV, to 0.15 eV, which the shift makes 0.33 eV. It narrows r²SCAN's band gap by 0.63 eV, and the same change turns the 0.91 eV in HSE06 into 0.28 eV.", "All polarisations reach 1 per μm together, at 0.33 eV.", "Up to 7 eV, the mean ε₂, smoothed by 0.1 eV, has a peak of 87 at 1.8 eV.", "Light of 589 nm lies above the direct gap, so the index there is the real part of a complex one, which we haven't tested and which can change fast with the wavelength. The mean index doesn't rise from 656 nm to 486, where it is 6.23 and 2.64, so it has no Abbe number.", "Sunlight (AM1.5G) offers 69.0 mA/cm² above the band gap of 0.28 eV, of which a film 500 nm thick on a mirror, with no reflection at its front, absorbs 67.7. With only the radiative loss of a perfect absorber with that gap, a film's efficiency would be 4.2%. That is as uncertain as the absorption near the edge.", "Without the coupling, by the same functional and shift, absorption would reach 1 per μm at 1.02 eV, which is 0.11 eV above its band gap of 0.91 eV; the spread between polarisations would be 0.10 eV; at 589 nm the absorption would be 168 per μm and the index 5.93; a film's efficiency would be 27.5%.", "The shift exceeds the unshifted direct gap with the coupling, so the strength of the absorption near the edge is uncertain."]}, "run_times": {"this_property": ["r²SCAN single point, 2 runs (4 atoms): 8 s (392 k-points) and 9 s (108 k-points) on 4 vCPUs (Intel Xeon).", "r²SCAN single point with band energies, 2 runs (4 atoms, 196 k-points): 10 s (bands at 37 k-points) and 12 s (bands at 98 k-points) on 4 vCPUs (Intel Xeon).", "HSE06 single point with band energies, 2 runs (4 atoms, 108 k-points): 10 s (bands at 1 k-point) and 19 s (bands at 5 k-points) on 16 vCPUs (Intel Xeon).", "r²SCAN+SOC single point with band energies (4 atoms, 108 k-points, with a search for the band edges over many further k-points): 5 s on 16 vCPUs (Intel Xeon).", "r²SCAN+SOC ground state and band symmetries (4 atoms, 6×6×6 k-mesh): 17 s on 16 vCPUs (Intel Xeon).", "r²SCAN+SOC single point with independent-particle optics (4 atoms, 256 k-points, 16,384-point k-mesh for the optics, 104 bands): 2.9 min on 16 vCPUs (AMD EPYC).", "r²SCAN single point with independent-particle optics (4 atoms, 256 k-points, 16,384-point k-mesh for the optics, 52 bands): 38 s on 16 vCPUs (Intel Xeon).", "r²SCAN single point with independent-particle optics (4 atoms, 256 k-points, 52 bands, k·p interpolation between the k-points): 26 s on 4 vCPUs (Intel Xeon).", "Together these used 74 vCPU-minutes."]}}